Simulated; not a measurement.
{"material": "amorphous Zn₄₁In₂₈Sn₂₄W₇ oxide", "nominal_atomic_percent": {"In": 11.11, "O": 60.32, "Sn": 9.52, "W": 2.78, "Zn": 16.27}, "how_its_cells_were_made": "The learned potential PET-MAD-S 1.6 cooled 6 melts of about 99 atoms (starting temperature 3100 to 3600 K) at 73 to 200 K/ps, with its pressure corrected to DFT's, to 45% of their starting temperature, and then to 300 K in a few ps. VASP, in r²SCAN+rVV10 without spin, then relaxed each glass's atoms and volume at 0 K. Springs kept the hot anions from pairing. So fast a quench leaves more disorder than a real glass has, and the composition may really crystallise or unmix.", "cell": "Number 5 of 6. One cell's values scatter about the glass's.", "atoms_in_the_cell": {"In": 10, "O": 60, "Sn": 10, "W": 3, "Zn": 16}, "structure": {"method": "A learned potential's quench, last relaxed in r²SCAN+rVV10 by our DFT code.", "cubic_cell_side_angstrom": 10.782, "positions_angstrom": {"In": [[7.08, 9.45, 5.75], [0.88, 7.75, 5.54], [9.09, 0.75, 0.6], [8.3, 6.19, 0.51], [5.8, 4.68, 5.48], [2.9, 5.62, 3.47], [9.04, 5.02, 6.17], [1.73, 4.56, 7.49], [9.71, 8.73, 8.67], [10.25, 10.76, 5.96]], "O": [[7.07, 1.59, 10.21], [10.45, 1.96, 5.0], [6.38, 9.7, 9.11], [7.93, 3.57, 5.09], [7.75, 0.4, 4.67], [4.7, 3.88, 0.05], [6.56, 5.13, 3.45], [4.72, 0.24, 3.81], [4.89, 6.49, 8.34], [6.18, 0.37, 6.98], [1.27, 6.83, 3.63], [3.78, 4.38, 6.83], [0.23, 0.92, 7.66], [2.29, 9.89, 2.12], [5.15, 2.8, 8.44], [1.54, 10.6, 4.71], [5.39, 8.6, 6.57], [3.63, 6.04, 1.46], [10.36, 4.39, 7.75], [4.06, 3.87, 2.87], [4.16, 0.39, 9.45], [4.33, 8.06, 3.06], [7.46, 4.29, 1.14], [2.25, 2.64, 8.14], [9.78, 4.37, 3.13], [9.81, 6.72, 5.32], [1.43, 3.95, 2.81], [1.47, 2.93, 0.33], [3.15, 8.76, 8.25], [0.92, 4.41, 5.44], [8.07, 7.71, 9.78], [4.38, 6.1, 4.93], [8.09, 5.13, 9.37], [7.62, 10.19, 1.51], [3.91, 1.38, 1.03], [4.94, 9.49, 0.87], [2.88, 8.41, 5.44], [2.43, 5.31, 9.44], [0.21, 7.27, 9.37], [7.03, 8.81, 3.78], [7.16, 5.82, 6.61], [8.78, 7.14, 2.34], [9.78, 2.51, 10.22], [0.38, 9.09, 7.1], [10.27, 9.53, 4.15], [8.25, 2.03, 7.54], [5.33, 2.62, 5.5], [6.19, 7.12, 1.12], [2.97, 8.19, 0.13], [2.0, 6.63, 7.15], [9.06, 10.43, 9.67], [10.25, 5.29, 0.48], [9.23, 2.21, 2.03], [1.54, 10.66, 9.96], [10.32, 10.18, 1.74], [3.43, 0.31, 6.81], [0.96, 1.51, 2.76], [6.47, 2.1, 2.74], [8.58, 9.78, 7.11], [2.56, 2.34, 4.99]], "Sn": [[10.64, 3.54, 1.29], [7.94, 3.51, 3.03], [3.86, 2.33, 6.93], [2.21, 7.25, 9.25], [4.77, 9.98, 7.94], [7.62, 0.4, 8.47], [6.54, 0.07, 3.06], [3.17, 10.37, 0.29], [3.94, 7.16, 6.58], [5.1, 1.99, 10.27]], "W": [[1.01, 2.97, 4.38], [0.88, 10.53, 3.01], [4.45, 7.68, 1.4]], "Zn": [[3.05, 3.27, 1.28], [10.02, 2.47, 8.15], [7.94, 3.39, 10.12], [8.95, 9.02, 2.76], [7.0, 6.96, 3.29], [10.17, 5.44, 9.35], [1.72, 10.38, 7.9], [6.87, 6.41, 8.46], [5.53, 4.59, 1.71], [10.24, 6.24, 3.38], [3.48, 10.11, 4.92], [4.58, 2.2, 3.67], [4.31, 4.68, 8.97], [6.92, 9.04, 0.02], [1.31, 1.77, 9.59], [7.19, 1.89, 5.86]]}}, "density": {"method": "The volume that VASP's r²SCAN+rVV10 gave after the learned potential's quench.", "known_error": "It was 4% from the measured density (root mean square) in 45 oxide glasses and dense films.", "g_per_cm3": 6.48}, "thermal_conductivity": {"method": "Calculated by the harmonic theory of Allen and Feldman, in r²SCAN+rVV10 without spin, by our plane-wave PAW DFT code. That relaxed the cell's atoms again at its volume, to 0.003 eV/Å, and found its force constants by perturbation theory, at 500 eV and Γ. They were interpolated to 4×4×4 wavevectors, with the long-ranged forces of the Born charges. A mode's diffusivity sums its couplings to the others by the heat flux, and we gave that sum's delta function a Gaussian's standard deviation of 1 meV, which is four spacings of the lower half of the modes. The modes have Bose–Einstein statistics, and the structure is frozen at every temperature. Anharmonicity, the long free paths of sound waves, any electrons' heat and a film's interfaces are left out.", "known_error": "It usually reads low, and it failed its check on films. For about 55 bulk oxide glasses at room temperature, it gave a median 0.8 of the measured value, and 0.65 to 1.1 for eight in ten. About a quarter of those were measured as diffusivities, which we multiplied by our own heat capacities. For 19 oxide and nitride films the median was 0.8 too, but that range was 0.5 to 1.6, and it predicted the changes between one laboratory's films no better than assuming none. In–Zn and In–Ga–Zn oxides read 0.45 to 0.75, and no oxide of Hf or Zr could be checked. Other temperatures are nearly unchecked, and the cold values can be much lower still, as Si₃N₄'s was at 100 K.", "cautions": ["Some of these results are doubtful; see the notes after them."], "at_300_k_w_per_m_k": 0.736, "along_x_y_and_z_at_300_k_w_per_m_k": [0.745, 0.762, 0.702], "by_temperature_w_per_m_k": {"100 K": 0.426, "150 K": 0.552, "200 K": 0.638, "250 K": 0.696, "300 K": 0.736, "400 K": 0.785, "500 K": 0.811, "600 K": 0.826}, "notes_on_the_results": {"cautions": ["In this cell, some interpolated modes away from Γ are imaginary, and are left out."]}}, "dielectric_response": {"method": "Perturbation theory in r²SCAN+rVV10 by our DFT code, on a shifted 2×2×2 mesh, with the ions' part from the harmonic modes at Γ. One soft mode can dominate that part in a cell.", "known_error": "These weren't themselves checked against measurements. In 356 oxide cells both constants were a median 2% above those of a method in VASP, whose static constant erred by about 25% against measured oxides. That one was 1.6 to 1.8 times too high for five of nine films with much La or Zr, and only 0.4 to 0.6 of the four highest measured constants, those of Nb₂O₅, SrTa₂O₆, LaLuO₃ and a bismuth borate.", "electronic_dielectric_constant": 4.35, "static_dielectric_constant": 14.4, "mean_born_charges_e": {"In": 3.3, "O": -2.06, "Sn": 4.01, "W": 5.04, "Zn": 2.21}}, "notes_on_the_results": {"remarks": ["1 of the 6 melts showed Bragg peaks at first, and ended amorphous only when cooled again, faster."]}, "run_times": ["r²SCAN+rVV10 relaxation, perturbation theory with a field and Allen–Feldman sums in our DFT code (99 atoms): 700 s on 16 vCPUs (AMD EPYC)."]}